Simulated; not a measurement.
{"formula": "LuOs2Si2", "space_group": "I4/mmm", "property": "optical response and colour of a metal", "method": {"name": "r²SCAN", "program": "dft", "known_error": "In our tests on 21 metals, its reflectance near 633 nm missed the measured one by 4 percentage points in the median, but by 19 to 28 in copper, TiN and AuAl₂, and in an earlier test by 38 in VN."}, "notes": ["The spectrum is that of independent particles, without local fields or spin–orbit coupling. The free electrons' damping isn't calculated, but taken as 0.1 eV. The transitions between bands are smeared by 0.1 eV, and their lifetimes, which would smooth peaks and dips, are left out.", "A reflectance is a flat surface's at normal incidence, and the colour is that of its mirror reflection in daylight. They and ε are means over polarisations. The film is free-standing and has that mean ε, and the sunlight is AM1.5G. The sphere is far smaller than the wavelength, and a value for a range is a mean over photon energy.", "The lowest plasmon is taken as the first energy at which ε₁ rises through zero with an ε₂ under 2, or under 5 if that zero is sharp. The strongest peak of energy loss can lie far higher. Over 8 eV ε₁ often grazes zero, so the plasmon can be many eV wide, and another zero could have counted. Its energy hasn't been tested against measurement."], "structure": {"cell": {"a": 4.141, "c": 9.49}, "sites": [["Lu", "2a", 0, 0, 0], ["Os", "4d", 0, 0.5, 0.25], ["Si", "4e", 0, 0, 0.3725]], "relaxed_in": "r²SCAN", "starting_structure": "a calculated one from the Materials Project"}, "values": {"unscreened_plasma_energy_of_free_electrons_eV": 4.75, "least_unscreened_plasma_energy_over_polarisations_eV": 4.48, "polarisation_of_plasmon_and_onset": "along c", "lowest_plasmon_eV": 21.49, "interband_onset_eV": null, "reflectance_percent": {"450 nm": 35, "550 nm": 36, "633 nm": 41, "650 nm": 45}, "permittivity_at_633_nm": {"ε1": -0.61, "ε2": 7.2}, "interband_ε2": {"0.5 eV": 47, "0.75 eV": 35, "1 eV": 26, "1.25 eV": 21, "1.5 eV": 13, "2 eV": 6.6, "3 eV": 11, "5 eV": 9.6}, "plasmonic_quality_−ε1/ε2_at_633_nm": 0.08, "colour_CIELAB": {"L*": 67, "a*": 3, "b*": 1, "C*": 3}, "sunlight_absorbed_by_an_opaque_piece_percent": 47, "daylight_through_a_10_nm_film_percent": 47, "width_of_hyperbolic_range_eV": 0.0, "absorption_of_a_small_sphere_in_water_um2_per_um3": {"400 to 700 nm": 19, "700 to 1350 nm": 7.7}, "mean_interband_ε2_from_800_to_2500_nm": 27}, "ground_state": {"method": "r²SCAN", "program": "dft", "energy_above_hull_meV_per_atom": 0, "magnetic_order": "none"}, "notes_on_the_results": {"notes": ["The free electrons' plasma energy is 4.75 eV (4.5 across c and 5.2 along c). The plasmon is given for light polarised along c, where the crystal conducts best. That polarisation's ε₁ first rises through zero at 2.38 eV, but with an ε₂ of 5.8 that is too damped to count as a plasmon. The lowest zero that is sharp, or has little loss, is the plasmon at 21.49 eV.", "Up to 8 eV, the mean ε₂ of the transitions between bands has local peaks of 11 at 3.0 eV, 12 at 4.5 eV and 10 at 6.3 eV. For light polarised along c, the ε₂ of the transitions between bands is already over 1 at 0.3 eV, the lowest energy that is looked at, so no onset is given. A clear window, in which it stays under 1 just above the plasmon, is looked for only where the plasmon lies under 5 eV.", "At 633 nm, by axis, ε is 1.4 + 7.4i across c and −4.6 + 6.7i along c. Depending on the polarisation, it reflects 34% across c and 55% along c, a contrast of 21 points.", "Between 0.5 and 5 eV, a small sphere of it in water absorbs with its most prominent peak at 1.93 eV, where its cross-section for each volume is 23 μm² per μm³ and ε is −5.1 + 6.8i for the polarisation that absorbs most. By 5 eV that cross-section has risen further, to 40. The sphere's plasmon needs ε₁ near −3.5 and a small ε₂.", "From 1.91 eV to 2.37 eV, ε₁ is negative for one polarisation and positive for another, and that is the widest of several such stretches. But to count as hyperbolic it has to be larger in size than ε₂ in both, and no such range is 0.05 eV wide. Within that stretch it comes nearest at 2.04 eV, where ε is 3.6 + 6.9i across c and −3.3 + 6.6i along c."]}, "run_times": {"this_property": ["r²SCAN single point with independent-particle optics (5 atoms, 864 k-points, 40 empty bands): 2.8 min on 4 vCPUs (AMD EPYC)."]}}